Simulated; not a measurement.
{"formula": "La6P5Se", "space_group": "C2/m", "property": "orbital make-up of the electronic states", "method": {"name": "r²SCAN+rVV10, with Löwdin's projections of the states", "program": "our DFT code", "known_error": "In our tests on 61 crystals, our DFT code and VASP agreed within 0.05 eV on a centre and 1 point on a share nine times in ten, but another choice of orbitals often changes a share by 10 to 60% of itself, and typically moves a centre by 0.1 eV, or by 0.3 for an early metal's d and 0.7 for a metal's p."}, "notes": ["Our DFT code projects the states on free atoms' orbitals, made orthogonal by Löwdin's method, and our own script averages over energy, so counts and shares are approximate.", "A shell's centre is the mean energy of the middle 80% of its filled states, over all its element's atoms, and its marks are the means around their 10% and 90% points. Its count includes its share of the bonds, so a formally empty shell has one too.", "Energies are from the Fermi level, and states are counted down to −12 eV, or −17 for La 5d, P 3p and Se 4p. A shell may have gaps between its marks, so its centre is a mean and needn't be a level. Weight in a distant band can pull a mark far out, and the centre too.", "Densities of states are of both spins, and are converged to about 5%, except beside narrow peaks and in dips. Those at the Fermi level are averaged over about 0.1 eV, so beside a steep edge they take in its tail.", "The rest of the states lies in shells that aren't named, such as most elements' outer s, or in no orbital, as between the atoms. Most metals' empty p shells aren't projected on, so their neighbours' counts and shares take in part of that weight.", "The d shell of La is wide enough to take in part of the neighbours' states, so its weight in the filled states and at the Fermi level can be too high.", "The f shell of La is empty in the free atom, so its count is mixed in from other states, and its weight in the filled states and at the Fermi level depends much on the projection.", "These states are calculated without spin–orbit coupling, which would split Se 4p."], "values": {"filled_shells": {"La 5d": {"electrons_per_atom": 1.9, "centre_eV": null, "lower_mark_eV": null, "upper_mark_eV": -1.2}, "La 4f": {"electrons_per_atom": 0.2, "centre_eV": -2.03, "lower_mark_eV": -5.1, "upper_mark_eV": -1.0}, "P 3p": {"electrons_per_atom": 3.9, "centre_eV": -2.24, "lower_mark_eV": -3.2, "upper_mark_eV": -1.5}, "Se 4p": {"electrons_per_atom": 4.5, "centre_eV": -3.82, "lower_mark_eV": -4.2, "upper_mark_eV": -2.6}}, "states_at_the_fermi_level_per_eV_per_atom": 0.2, "mean_states_per_eV_per_atom_in_ranges_from_the_fermi_level": {"−1.5 to 0 eV": 0.17, "−0.3 to 0 eV": 0.17, "0 to 0.3 eV": 0.25, "0 to 1.5 eV": 0.49}, "shares_at_the_fermi_level_percent": {"La 5d": 75, "P 3p": 11, "La 4f": 9, "Se 4p": 1, "the rest": 4}, "states_at_the_fermi_level_per_eV_per_atom_of_its_element": {"La 5d": 0.3, "La 4f": 0.035, "P 3p": 0.054, "Se 4p": 0.033}}, "structure": {"cell": {"a": 7.412, "b": 12.841, "c": 7.409, "beta": 109.48}, "sites": [["La", "4i", 0.2442, 0, 0.7547], ["La", "8j", 0.2448, 0.1704, 0.246], ["P", "2a", 0, 0, 0], ["P", "4g", 0, 0.335, 0], ["P", "4h", 0, 0.167, 0.5], ["Se", "2d", 0, 0.5, 0.5]], "relaxed_in": "r²SCAN+rVV10", "starting_structure": "a calculated one from the Alexandria database"}, "ground_state": {"method": "r²SCAN+rVV10", "program": "our DFT code", "energy_above_hull_meV_per_atom": 0, "magnetic_order": "none"}, "notes_on_the_results": {"notes": ["Part of La 5d lies far down, among the s bands, which pull its lower mark down to −8.5 eV, and can pull its centre too, which comes out at −2.95 eV, so neither is given as a value.", "Within 1.5 eV of the Fermi level the density of states, per eV and atom and averaged over about 0.1 eV, is highest (0.85) at the lower end of that range. Unaveraged, it is under 0.002, as in a gap or a very light band, from about −1.05 to −0.80 eV."]}, "run_times": {"this_property": ["Our DFT code, r²SCAN+rVV10 single point with density of states (12 atoms, 180 k-points, 1,210-point k-mesh for the density of states): 72 s on 16 vCPUs (AMD EPYC)."]}}